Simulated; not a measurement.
{"formula": "NbNi8RhAl2", "space_group": "P4/mmm", "property": "electric field gradients and quadrupole couplings", "method": {"name": "r²SCAN", "program": "our DFT code", "known_error": "In our tests on 74 crystals, none a known magnet or with a U, 83 quadrupole couplings lay typically 10% from the measured ones, but small ones can be far off, and in four salts with nearly degenerate d orbitals Fe's Mössbauer splittings were mostly 1.6 to 3 times too large."}, "notes": ["The gradients are for atoms at rest. Vzz is the tensor's principal value of largest size. A coupling is the size of eQVzz/h, for the isotope's tabulated quadrupole moment Q (Stone, IAEA, INDC(NDS)-0833, 2021). A site's number counts its element's sites in the structure's order.", "The gradients are those of the magnetic state, whose order, uneven filling of the orbitals or slight distortion can give a site a gradient or an asymmetry that the structure's symmetry forbids. Where it makes a site's atoms differ, the largest is given. An NQR line leaves out the hyperfine field of that order, which would split it."], "caution": "Some of these results are doubtful; see the notes after them.", "values": {"sites": {"Nb": {"Vzz_1e21_V_per_m2": 0.46, "asymmetry": 0.0, "isotope": "93Nb", "quadrupole_coupling_size_MHz": 3.53, "highest_NQR_line_MHz": 0.588}, "Ni1": {"Vzz_1e21_V_per_m2": -2.3, "asymmetry": 0.4, "isotope": "61Ni", "quadrupole_coupling_size_MHz": 8.99, "highest_NQR_line_MHz": 4.61}, "Ni2": {"Vzz_1e21_V_per_m2": -1.13, "asymmetry": 0.0, "isotope": "61Ni", "quadrupole_coupling_size_MHz": 4.43, "highest_NQR_line_MHz": 2.21}, "Ni3": {"Vzz_1e21_V_per_m2": -2.4, "asymmetry": 0.33, "isotope": "61Ni", "quadrupole_coupling_size_MHz": 9.42, "highest_NQR_line_MHz": 4.8}, "Rh": {"Vzz_1e21_V_per_m2": -10.4, "asymmetry": 0.0}, "Al": {"Vzz_1e21_V_per_m2": 0.0}}}, "structure": {"cell": {"a": 3.623, "c": 10.64}, "sites": [["Nb", "1a", 0, 0, 0], ["Ni", "2e", 0, 0.5, 0.5], ["Ni", "2h", 0.5, 0.5, 0.3404], ["Ni", "4i", 0, 0.5, 0.1792], ["Rh", "1c", 0.5, 0.5, 0], ["Al", "2g", 0, 0, 0.341]], "relaxed_in": "r²SCAN", "starting_structure": "a calculated one, made by putting other elements into a structure from the Materials Project or the Crystallography Open Database and relaxing it with the learned potential PET-OMat"}, "ground_state": {"method": "r²SCAN", "program": "our DFT code", "energy_above_hull_meV_per_atom": 34, "magnetic_order": "ferromagnetic", "kind_of_order_is_decided_in_this_method": false}, "notes_on_the_results": {"notes": ["At Al, Vzz is under 0.005 in size, and is counted as zero.", "The gradient at Ni1, Ni2 and Ni3 is less sure than the known error says. In our repeats of gradients over 0.3 × 10²¹ V/m² that passed our other checks, our DFT code's and VASP's sizes differed by over a quarter at 17 of 48 sites of Ni and 12 of 44 of Ir, against 4% of all others.", "At Nb, Ni1, Ni2, Ni3 and Rh, a coarser mesh of k-points may change the gradient by up to a quarter, or by 0.04 × 10²¹ V/m² where it is small.", "The remaining notes are on the crystal's structure and ground state.", "The magnetic order is undecided, since the lowest states are too close to rank with confidence. DFT often gives a metal weak moments that the real one lacks, so this one's may not be real."]}, "run_times": {"this_property": ["Our DFT code, r²SCAN single point with electric field gradients, 2 runs (12 atoms, spin-polarised): 30 s (588 k-points) and 36 s (1,296 k-points) on 16 vCPUs (AMD EPYC)."]}}